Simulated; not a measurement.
{"formula": "NaTl3MnCl6", "space_group": "R-3c", "property": "effective masses", "method": {"name": "r²SCAN+U+rVV10 without spin–orbit coupling or phonons, as the bare bands' conductivity masses, averaged over each edge's carriers at 300 K", "program": "The DFT code and BoltzTraP2 26.3.1"}, "notes": ["A carrier's mass is the harmonic mean over directions.", "The distance to the next band is the least at one k-point, among the states within 0.1 eV of the edge.", "Spin–orbit coupling on its heavy atoms can change the masses markedly.", "Spin–orbit coupling splits a degenerate valence top, and can make the holes' density-of-states mass lighter.", "The moments are held in their order, which a real crystal may have lost at 300 K. Another order, even of nearly the same energy, can halve or double a heavy mass.", "These masses can depend strongly on the U, and with the same U two codes differed by a quarter in one of our tests. Real carriers in such a crystal may hop as small polarons, which are left out.", "Coordinates of k are in the reciprocal axes of the conventional cell.", "The remaining notes are on the crystal's structure and ground state.", "In our tests on five chlorides and bromides, the gap in r²SCAN with a U was up to 1.5 eV too narrow.", "With spin–orbit coupling a gap in r²SCAN+U+rVV10 is usually too narrow, so it needn't be nearer the real one than the gap without.", "r²SCAN+U+rVV10 can choose the wrong magnetic order, or give one to a crystal that really has none."], "caution": "Some of these results are doubtful; see the notes after them.", "structure": {"cell": {"a": 12.15, "c": 13.822}, "sites": [["Na", "6a", 0, 0, 0.25], ["Tl", "18e", 0.3778, 0, 0.25], ["Mn", "6b", 0, 0, 0], ["Cl", "36f", 0.0278, 0.1797, 0.389]], "relaxed_in": "r²SCAN+U+rVV10 (U = 1.7 eV on Mn)", "starting_structure": "a guess, made by putting other elements into another crystal's structure, and relaxing or resizing it with learned potentials"}, "values": {"electron_mass_mₑ": 1.1, "electron_masses_by_direction_mₑ": {"in the ab plane": 0.85, "along c": 2.2}, "electron_density_of_states_mass_mₑ": 1.4, "effective_density_of_conduction_states_at_300_K_per_cm3": 4.1e+19, "conduction_bottom_at": "zone-boundary point k = (0, 1, 0.5)", "distance_to_the_next_conduction_band_of_its_spin_eV": 0.2, "hole_mass_mₑ": 3.6, "hole_masses_by_direction_mₑ": {"in the ab plane": 2.8, "along c": 8.1}, "hole_density_of_states_mass_mₑ": 5.9, "effective_density_of_valence_states_at_300_K_per_cm3": 3.6e+20, "valence_top_at": "zone-boundary point k = (0, 1, 0.5)", "distance_to_the_next_valence_band_of_its_spin_eV": 0.0}, "ground_state": {"method": "r²SCAN+U+rVV10", "program": "dft", "energy_above_hull_meV_per_atom": 6, "magnetic_order": "antiferromagnetic", "kind_of_order_is_decided_in_this_method": false}, "notes_on_the_results": {"notes": ["Two bands of one spin meet at the valence top, to within 5 meV.", "The remaining notes are on the crystal's structure and ground state.", "The magnetic order is undecided, since the lowest states are too close to rank with confidence.", "The gap depends on the order: in r²SCAN+U+rVV10 and on the same k-points, another state, with a net moment of 5.0 μB per formula unit, has a gap that is 0.09 eV narrower."], "on_the_method": {"known_error": "We have no test on magnets or on bands as narrow as its holes', whose masses depend strongly on the functional and the U, and whose real carriers often hop as small polarons."}}, "run_times": {"this_property": ["r²SCAN+U+rVV10 single point with band energies, 6 runs (22 atoms, 80 k-points, spin-polarised): from 23 s (bands at 20 k-points) to 3.0 min (bands at 262 k-points) on 16 vCPUs (Intel Xeon), summing to 11 min.", "BoltzTraP2, band interpolation and Boltzmann transport (22 atoms, 12 bands, 422 irreducible k-points): 13 s on 4 vCPUs (AMD EPYC).", "Together these used 2.9 vCPU-hours."]}}